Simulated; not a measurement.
{"material": "amorphous Be₀.₇Y₀.₃O₁.₁₅ on GaN", "family": "amorphous insulators on GaN and silicon carbide", "design": {"channel": "GaN", "host": "Be", "guest": "Y", "share": 0.3, "nitrogen": 0}, "what": "one cell of amorphous Be₀.₇Y₀.₃O₁.₁₅", "formula": "Be42Y18O69", "method": "Quenched from the melt with the learned potential PET-MAD, which also gave the vibrations, and relaxed with its cell in r²SCAN (our DFT code). The gap with vibrations is from one snapshot, so its difference from the gap at rest is noisy. A gap is at Γ. It passes over one filled level for every 20 anions, and up to as many empty ones that are spread over fewer than ten atoms. The optical permittivity is from r²SCAN in VASP.", "check_against_measurements": {"summary": "Barriers for holes were compared with 18 photoemission values from three groups, mostly of simple oxides on GaN. A change of insulator within one group's values was 0.63 eV off, against 1.03 eV for predicting no change, but among the metal oxides alone it was hardly better than predicting no change. Barriers for electrons failed the same check (1.6 eV off, no better than no change), and oxynitrides, the interface's own dipole and the other properties are unchecked.", "properties": {"barrier for holes": {"bar": "missed, with an error in a change of 0.63 eV, where 0.5 was allowed and predicting no change gives 1.03", "least_change_taken_as_resolved": "0.65 eV"}}, "failed": {"barrier for electrons": "an error in a change of 1.63 eV, against a bar of 0.50 and 1.60 for predicting no change"}}, "known_limit": "Against 12 measured cases on GaN and SiC, ten of this method's conduction edges were within about 0.8 eV, as often high as low. MgO's was about 3 eV too low, and that of an oxide of Al and Ti 1.5 eV too high. So a change in the barrier for electrons between insulators was no better than predicting none.", "caveats": ["By our own rule, a cell is partly crystallised if its cations' strongest Bragg peak is over half a perfect crystal's. Glassy ones have 0.15 to 0.4 of it, and some lie between.", "The hybrid's gaps of these glasses can miss those of real films by about 2 eV either way. Silica's is 9.9 eV against a measured 8.9 (Afanas'ev and Stesmans, 2000), and MgO's barriers on GaN are 2.3 eV for holes and 0.1 for electrons, against a measured 1.2 and 2.8 (Supardan and colleagues, 2019)."], "quench_ps": 14.7, "partly_crystallised": false, "density_g_cm3": 3.771, "optical_permittivity_zz": 3.203, "gap_ev": {"r2scan": 4.802, "hse06": 5.907, "dielectric_dependent_pbe0": 7.246, "dielectric_dependent_pbe0_with_vibrations": 6.877}, "cations": {"Be": {"anions_around": 3.738, "median_bond_angstrom": 1.609}, "Y": {"anions_around": 7.389, "median_bond_angstrom": 2.334}}, "largest_force_left_ev_angstrom": 0.042, "structure_from_learned_potential": {"lattice_angstrom": [[11.072, 0.0, 0.0], [0.0, 11.072, 0.0], [0.0, 0.0, 11.072]], "sites_fractional": [["Y", 0.9578, 0.5073, 0.6026], ["O", 0.1715, 0.5324, 0.2781], ["O", 0.1221, 0.2931, 0.2263], ["O", 0.6047, 0.8383, 0.8843], ["Be", 0.0799, 0.524, 0.3929], ["O", 0.6163, 0.6638, 0.4719], ["O", 0.3489, 0.0717, 0.8362], ["Y", 0.1042, 0.9797, 0.6741], ["O", 0.6688, 0.2533, 0.8919], ["Be", 0.1617, 0.6154, 0.7829], ["Y", 0.3569, 0.4555, 0.3265], ["Y", 0.0905, 0.4127, 0.9151], ["Y", 0.7521, 0.8363, 0.7334], ["Be", 0.5691, 0.7642, 0.5664], ["Be", 0.0037, 0.0225, 0.1529], ["Be", 0.7247, 0.1422, 0.4048], ["O", 0.3664, 0.3371, 0.154], ["O", 0.3792, 0.6695, 0.3308], ["Be", 0.8475, 0.3902, 0.4121], ["Be", 0.9574, 0.6922, 0.9239], ["O", 0.3745, 0.8347, 0.7738], ["O", 0.8972, 0.182, 0.7006], ["O", 0.3834, 0.9304, 0.01], ["O", 0.1001, 0.0651, 0.2463], ["Be", 0.4003, 0.9006, 0.6385], ["Be", 0.503, 0.7554, 0.8135], ["O", 0.8136, 0.8845, 0.1919], ["Y", 0.159, 0.2823, 0.5967], ["O", 0.7696, 0.7023, 0.3055], ["O", 0.3413, 0.7081, 0.1007], ["O", 0.2735, 0.2999, 0.916], ["Be", 0.7587, 0.0218, 0.1831], ["O", 0.1053, 0.1211, 0.4989], ["O", 0.7898, 0.503, 0.4814], ["Y", 0.4838, 0.2602, 0.5294], ["Be", 0.8753, 0.9652, 0.5068], ["O", 0.1514, 0.8311, 0.4367], ["O", 0.9645, 0.4479, 0.3226], ["O", 0.6645, 0.8937, 0.554], ["O", 0.6373, 0.1393, 0.519], ["Be", 0.017, 0.1658, 0.8252], ["Be", 0.0847, 0.4286, 0.2115], ["O", 0.0219, 0.5964, 0.8377], ["O", 0.2335, 0.6765, 0.887], ["O", 0.3105, 0.9137, 0.2192], ["O", 0.1404, 0.1598, 0.7641], ["Be", 0.0164, 0.7791, 0.4132], ["O", 0.669, 0.053, 0.2968], ["Be", 0.6267, 0.505, 0.1575], ["O", 0.134, 0.4548, 0.5062], ["O", 0.2913, 0.9919, 0.6072], ["O", 0.0221, 0.9176, 0.0616], ["Be", 0.1731, 0.1742, 0.1878], ["O", 0.5031, 0.4242, 0.961], ["Be", 0.8654, 0.049, 0.7426], ["O", 0.9302, 0.3142, 0.5076], ["Y", 0.394, 0.4124, 0.7882], ["Be", 0.716, 0.594, 0.3868], ["O", 0.7045, 0.497, 0.2727], ["O", 0.5322, 0.7942, 0.1837], ["Be", 0.8851, 0.1963, 0.5628], ["Be", 0.9068, 0.3167, 0.7635], ["Y", 0.8762, 0.5651, 0.1813], ["O", 0.5703, 0.3838, 0.6971], ["O", 0.9479, 0.8094, 0.8469], ["O", 0.2309, 0.503, 0.726], ["Be", 0.3717, 0.0831, 0.6942], ["Be", 0.4475, 0.6696, 0.2031], ["O", 0.2776, 0.6471, 0.5368], ["O", 0.3581, 0.4193, 0.5288], ["Be", 0.1553, 0.7159, 0.538], ["Be", 0.268, 0.1874, 0.8224], ["O", 0.8558, 0.67, 0.6787], ["Y", 0.6793, 0.5468, 0.6364], ["O", 0.3799, 0.1529, 0.3857], ["Be", 0.3459, 0.6742, 0.9642], ["Y", 0.4976, 0.1818, 0.2269], ["O", 0.7696, 0.2802, 0.3442], ["Be", 0.6797, 0.3362, 0.7785], ["Be", 0.3132, 0.9436, 0.8807], ["Be", 0.8678, 0.8037, 0.2988], ["O", 0.1212, 0.7416, 0.6853], ["O", 0.68, 0.0167, 0.0567], ["O", 0.7959, 0.4048, 0.7398], ["O", 0.9049, 0.9507, 0.6428], ["Y", 0.1999, 0.7314, 0.2462], ["O", 0.4675, 0.6401, 0.8994], ["O", 0.8864, 0.1046, 0.159], ["Be", 0.3434, 0.243, 0.0389], ["Be", 0.6634, 0.3602, 0.2887], ["O", 0.0314, 0.374, 0.7241], ["Be", 0.9815, 0.7181, 0.7414], ["Be", 0.5553, 0.5562, 0.9676], ["O", 0.0271, 0.4752, 0.0884], ["O", 0.4814, 0.1911, 0.0177], ["Y", 0.6874, 0.7928, 0.0541], ["Y", 0.2434, 0.0135, 0.4008], ["O", 0.6695, 0.5851, 0.0446], ["Y", 0.6374, 0.8483, 0.3555], ["O", 0.5008, 0.0202, 0.6741], ["O", 0.6153, 0.345, 0.1347], ["O", 0.0374, 0.6482, 0.467], ["O", 0.9688, 0.038, 0.8582], ["O", 0.8542, 0.0968, 0.4641], ["O", 0.173, 0.908, 0.8563], ["O", 0.5837, 0.7114, 0.6981], ["O", 0.5354, 0.3377, 0.3535], ["Be", 0.5786, 0.2968, 0.9954], ["Be", 0.6078, 0.0223, 0.5849], ["Be", 0.3043, 0.9988, 0.1063], ["O", 0.9557, 0.2685, 0.905], ["Be", 0.031, 0.9169, 0.915], ["O", 0.8873, 0.7114, 0.0414], ["O", 0.3466, 0.2313, 0.6866], ["Y", 0.9725, 0.2059, 0.33], ["O", 0.2743, 0.132, 0.1053], ["O", 0.4444, 0.8212, 0.5208], ["O", 0.9021, 0.8624, 0.421], ["O", 0.4868, 0.5351, 0.1782], ["O", 0.7409, 0.026, 0.8043], ["Be", 0.4683, 0.4147, 0.1039], ["Be", 0.3746, 0.7115, 0.4653], ["O", 0.9959, 0.7498, 0.2453], ["Y", 0.5494, 0.0398, 0.8941], ["Be", 0.2554, 0.5129, 0.5724], ["Be", 0.4028, 0.8411, 0.1235], ["Be", 0.9423, 0.8186, 0.1224], ["Be", 0.2345, 0.789, 0.8006], ["Y", 0.8163, 0.1342, 0.9677]]}, "structure_after_r2scan": {"lattice_angstrom": [[11.121, 0.174, -0.131], [0.174, 11.16, -0.104], [-0.131, -0.104, 10.944]], "sites_fractional": [["Y", 0.9589, 0.5133, 0.5995], ["O", 0.1692, 0.5312, 0.2768], ["O", 0.1174, 0.2919, 0.2229], ["O", 0.6131, 0.8483, 0.8783], ["Be", 0.0794, 0.5254, 0.3909], ["O", 0.6176, 0.6653, 0.4694], ["O", 0.3473, 0.0715, 0.8377], ["Y", 0.1057, 0.98, 0.6748], ["O", 0.6658, 0.2551, 0.8918], ["Be", 0.1671, 0.6135, 0.7846], ["Y", 0.3577, 0.4602, 0.3285], ["Y", 0.0889, 0.4122, 0.9164], ["Y", 0.7578, 0.8384, 0.731], ["Be", 0.5684, 0.7639, 0.5654], ["Be", 0.0058, 0.0177, 0.1529], ["Be", 0.7263, 0.1415, 0.4058], ["O", 0.3646, 0.3435, 0.1538], ["O", 0.3745, 0.6688, 0.3322], ["Be", 0.8489, 0.3898, 0.4106], ["Be", 0.9567, 0.6954, 0.9214], ["O", 0.38, 0.8373, 0.7748], ["O", 0.8991, 0.1838, 0.6998], ["O", 0.3868, 0.9303, 0.0147], ["O", 0.1051, 0.0654, 0.2409], ["Be", 0.4, 0.8997, 0.6397], ["Be", 0.5116, 0.7621, 0.8148], ["O", 0.8044, 0.879, 0.1884], ["Y", 0.1475, 0.2823, 0.5979], ["O", 0.771, 0.6974, 0.3044], ["O", 0.3392, 0.7089, 0.1028], ["O", 0.2698, 0.3001, 0.917], ["Be", 0.7564, 0.0201, 0.181], ["O", 0.1053, 0.1194, 0.4957], ["O", 0.7906, 0.5018, 0.4856], ["Y", 0.4807, 0.2528, 0.5283], ["Be", 0.8798, 0.9675, 0.5035], ["O", 0.1495, 0.8298, 0.4352], ["O", 0.9616, 0.4502, 0.3216], ["O", 0.6599, 0.8932, 0.5549], ["O", 0.6426, 0.139, 0.5233], ["Be", 0.0133, 0.1672, 0.8253], ["Be", 0.0799, 0.4277, 0.2121], ["O", 0.0322, 0.6019, 0.8417], ["O", 0.2511, 0.6739, 0.879], ["O", 0.3054, 0.9121, 0.2197], ["O", 0.137, 0.1609, 0.7658], ["Be", 0.0154, 0.7787, 0.4093], ["O", 0.6688, 0.0532, 0.2967], ["Be", 0.6257, 0.4985, 0.1617], ["O", 0.1341, 0.4532, 0.504], ["O", 0.2896, 0.9906, 0.6084], ["O", 0.0196, 0.9097, 0.0635], ["Be", 0.1744, 0.1741, 0.1868], ["O", 0.498, 0.4307, 0.9592], ["Be", 0.8665, 0.0516, 0.7398], ["O", 0.9362, 0.3124, 0.5063], ["Y", 0.3893, 0.4022, 0.7836], ["Be", 0.7174, 0.5935, 0.3877], ["O", 0.7031, 0.4926, 0.2788], ["O", 0.529, 0.7924, 0.1897], ["Be", 0.8879, 0.1975, 0.5605], ["Be", 0.9026, 0.3205, 0.7662], ["Y", 0.8666, 0.5613, 0.1734], ["O", 0.5663, 0.3819, 0.6957], ["O", 0.9534, 0.813, 0.8466], ["O", 0.2274, 0.4971, 0.7237], ["Be", 0.3684, 0.0833, 0.6939], ["Be", 0.4457, 0.67, 0.2072], ["O", 0.2775, 0.6423, 0.5368], ["O", 0.3603, 0.4175, 0.5295], ["Be", 0.1551, 0.7143, 0.5376], ["Be", 0.2636, 0.1863, 0.8253], ["O", 0.8637, 0.673, 0.6796], ["Y", 0.6735, 0.5419, 0.6367], ["O", 0.3859, 0.1413, 0.3824], ["Be", 0.3571, 0.6793, 0.9659], ["Y", 0.4998, 0.1806, 0.2235], ["O", 0.77, 0.2788, 0.3455], ["Be", 0.6761, 0.337, 0.7793], ["Be", 0.3175, 0.9442, 0.8827], ["Be", 0.8651, 0.7981, 0.2946], ["O", 0.1248, 0.7429, 0.6852], ["O", 0.6787, 0.0265, 0.0545], ["O", 0.789, 0.4061, 0.7451], ["O", 0.9077, 0.9521, 0.6407], ["Y", 0.1958, 0.73, 0.2429], ["O", 0.4874, 0.6612, 0.9173], ["O", 0.8858, 0.0966, 0.1619], ["Be", 0.3418, 0.2466, 0.0397], ["Be", 0.6613, 0.3581, 0.2933], ["O", 0.0233, 0.3784, 0.7265], ["Be", 0.9893, 0.7222, 0.7409], ["Be", 0.5594, 0.5558, 0.9726], ["O", 0.0221, 0.4757, 0.0876], ["O", 0.4794, 0.1978, 0.0134], ["Y", 0.6759, 0.785, 0.0515], ["Y", 0.2467, 0.0095, 0.4008], ["O", 0.6763, 0.5746, 0.0515], ["Y", 0.6445, 0.8493, 0.3556], ["O", 0.4994, 0.0258, 0.6716], ["O", 0.6118, 0.3457, 0.1356], ["O", 0.0382, 0.6501, 0.466], ["O", 0.9715, 0.0403, 0.8603], ["O", 0.8581, 0.0974, 0.4613], ["O", 0.1775, 0.907, 0.8586], ["O", 0.5879, 0.7113, 0.6986], ["O", 0.5348, 0.3337, 0.3561], ["Be", 0.5761, 0.2995, 0.9946], ["Be", 0.6093, 0.0245, 0.5875], ["Be", 0.3058, 0.0002, 0.1093], ["O", 0.9526, 0.2712, 0.9069], ["Be", 0.034, 0.9168, 0.9162], ["O", 0.8787, 0.7105, 0.034], ["O", 0.3409, 0.2285, 0.6849], ["Y", 0.9736, 0.2025, 0.3274], ["O", 0.2815, 0.1348, 0.1093], ["O", 0.4398, 0.8183, 0.524], ["O", 0.8973, 0.8609, 0.4181], ["O", 0.4874, 0.5369, 0.1792], ["O", 0.7434, 0.031, 0.7994], ["Be", 0.4649, 0.4179, 0.104], ["Be", 0.3708, 0.7101, 0.4685], ["O", 0.9921, 0.7474, 0.2424], ["Y", 0.5527, 0.0458, 0.8909], ["Be", 0.2546, 0.5091, 0.5718], ["Be", 0.3987, 0.84, 0.1281], ["Be", 0.9341, 0.816, 0.1181], ["Be", 0.2412, 0.7883, 0.7985], ["Y", 0.8169, 0.1369, 0.9686]]}, "run_times": ["r²SCAN and HSE06 on the channel's crystal in our DFT code (4 atoms): 11 s on 16 vCPUs (Intel Xeon).", "melt, quench and vibrations of the glass with PET-MAD, 6 runs (129 atoms): 2,192 to 3,341 s each on 4 vCPUs (AMD EPYC).", "r²SCAN relaxation of the glass in our DFT code, 6 runs (129 atoms): 73 to 225 s each on 16 vCPUs (AMD EPYC, Intel Xeon).", "levels of the glass in our DFT code, once with HSE06 and twice with dielectric-dependent PBE0, 6 runs (129 atoms): 179 to 435 s each on 16 vCPUs (AMD EPYC, Intel Xeon).", "melt and quench of the insulator on the channel with PET-MAD, 10 runs (306 atoms): 1,515 to 4,765 s each on 16 vCPUs (AMD EPYC).", "r²SCAN relaxation of the stack in our DFT code, 10 runs (396 atoms): 305 to 445 s each on 16 vCPUs (AMD EPYC)."]}